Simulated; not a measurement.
{"formula": "VIrSi", "space_group": "P-6m2", "property": "magnetic moments under pressure", "method": {"name": "r²SCAN, from cells of slightly less and more volume with the shape and atoms relaxed, at 0 K", "program": "dft", "known_error": "In our tests of r²SCAN on three strongly magnetic metals, the net moment's fall with pressure was within 12% of the measured one in two of them, but three times too small in YFe₂, and in 29 crystals whose d ln m/d ln V was 1 or more, another meta-GGA found no magnetic order in half, and typically differed by a factor of two in the rest."}, "notes": ["r²SCAN can give V, Cr or Mn moments that are too large, or that the real metal lacks, and may then make it far too soft. In one test, on ten metals in which a third or more of the atoms were of those elements and had at least 1 μB, three bulk moduli were 24 to 43% below the measured ones, and the rest within 18%.", "The values leave out spin–orbit coupling."], "caution": "The crystal's structure or ground state is in some doubt; see the notes after the results.", "values": {"log_moment_slope_with_log_volume": 3.59, "hydrostatic_bulk_modulus_GPa": 206}, "structure": {"cell": {"a": 4.126, "c": 2.773}, "sites": [["V", "1a", 0, 0, 0], ["Ir", "1d", "1/3", "2/3", 0.5], ["Si", "1f", "2/3", "1/3", 0.5]], "relaxed_in": "r²SCAN", "starting_structure": "a calculated one from the Alexandria database"}, "ground_state": {"method": "r²SCAN", "program": "dft", "energy_above_hull_meV_per_atom": 136, "magnetic_order": "antiferromagnetic"}, "notes_on_the_results": {"notes": ["With 2% less and more volume (steps of 0.02 in ln V), and the shape and atoms relaxed, in the same magnetic order, the pressure changes by +4.31 and −3.94 GPa, which is a bulk modulus of 206 GPa. Each 1% of volume changes a by 0.26% and c by 0.48%.", "The integral of the spin density's size, which is 0.57 μB per atom, changes by −7.59% when squeezed and by +6.76% when stretched, so d ln m/d ln V is 3.59.", "The remaining notes are on the crystal's structure and ground state.", "The crystal lies 136 meV per atom above another structure of this formula, one built by analogy with a form of MnIrSi, in space group Pnma.", "Only some starts reach its moments, and DFT often gives such a metal moments that the real one lacks, so this one's may not be real."]}, "run_times": {"this_property": ["r²SCAN relaxation in a fixed cell, 5 runs (6 atoms, 1,296 k-points, spin-polarised, 1 step): 10 to 13 s each on 16 vCPUs (Intel Xeon), summing to 56 s."]}}